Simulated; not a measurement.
{"formula": "CaLa2Te4", "space_group": "I-42d", "property": "Seebeck coefficient against doping and temperature", "of": {"carriers": "holes"}, "method": {"name": "Boltzmann equation at a constant relaxation time, on HSE06's bands with spin–orbit coupling, as our own script fitted them to its levels and r²SCAN's", "program": "The DFT code and BoltzTraP2 26.3.1", "known_error": "In our only tests with gaps over 1 eV in r²SCAN, on three oxides and TiCoSb, whose gaps reach 2.2 eV, it fell short of all 14 measured coefficients, typically by a third."}, "notes": ["BoltzTraP2 interpolated the bands from 99 k-points that symmetry leaves distinct, and misses further points near the edges by about 1 meV.", "Each mass is that of one parabolic band with as many holes and the same conductivity or Seebeck coefficient.", "The values without an axis are for grains of all orientations side by side.", "While one sign of carrier conducts, the coefficient depends on how the relaxation time changes with energy, and not on its length. The second set of values has scattering in proportion to the density of states, which in doped crystals missed measurements by more, nearly always falling short, and sometimes had the wrong sign.", "Doping only moves the Fermi level in the static crystal's bands, which is crude at 10²¹ per cm³. Phonon drag and polarons are left out, and whether the crystal can be so doped or so heated isn't calculated.", "The remaining notes are on the crystal's structure and ground state.", "The gap in r²SCAN+rVV10 is typically 20 to 30% too narrow, by our tests.", "With spin–orbit coupling a gap in r²SCAN+rVV10 is usually too narrow, so it needn't be nearer the real one than the gap without."], "caution": "Some of these results are doubtful; see the notes after them.", "structure": {"cell": {"a": 9.598, "c": 9.735}, "sites": [["Ca", "4a", 0, 0, 0], ["La", "8d", 0.3739, 0.25, 0.125], ["Te", "16e", 0.0738, 0.1798, 0.3021]], "relaxed_in": "r²SCAN+rVV10", "starting_structure": "a calculated one from the Materials Project"}, "values": {"net_doping_per_cm3": [1e+18, 1e+19, 1e+20, 1e+21], "seebeck_coefficient_microvolt_per_K": {"300 K": [454, 259, 103, 42], "600 K": [565, 369, 192, 75], "900 K": [637, 440, 252, 99]}, "seebeck_coefficient_with_scattering_by_density_of_states_microvolt_per_K": {"300 K": [404, 208, 42, -5], "600 K": [489, 292, 111, 11], "900 K": [551, 354, 165, 30]}, "seebeck_coefficient_by_axis_microvolt_per_K": {"a": {"300 K": [450, 255, 96, 40], "600 K": [557, 360, 183, 71], "900 K": [628, 431, 244, 96]}, "c": {"300 K": [512, 318, 159, 49], "600 K": [634, 437, 248, 87], "900 K": [689, 491, 295, 114]}}, "conductivity_over_relaxation_time_1e18_per_ohm_m_s": {"300 K": [0.057, 0.55, 4.4, 27], "600 K": [0.043, 0.42, 3.7, 25], "900 K": [0.034, 0.34, 3.1, 23]}, "conductivity_over_relaxation_time_by_axis_1e18_per_ohm_m_s": {"a": {"300 K": [0.079, 0.77, 5.9, 32], "600 K": [0.057, 0.56, 4.9, 30], "900 K": [0.043, 0.43, 4.0, 27]}, "c": {"300 K": [0.011, 0.11, 1.4, 17], "600 K": [0.014, 0.14, 1.5, 16], "900 K": [0.015, 0.15, 1.5, 14]}}, "undoped_seebeck_coefficient_microvolt_per_K": {"900 K": 17}, "undoped_seebeck_coefficient_with_scattering_by_density_of_states_microvolt_per_K": {"900 K": -91}, "undoped_seebeck_coefficient_by_axis_microvolt_per_K": {"a": {"900 K": 283}, "c": {"900 K": -566}}, "undoped_conductivity_over_relaxation_time_1e18_per_ohm_m_s": {"900 K": 0.00042}, "undoped_conductivity_over_relaxation_time_by_axis_1e18_per_ohm_m_s": {"a": {"900 K": 0.00043}, "c": {"900 K": 0.00039}}, "undoped_carriers_of_each_sign_per_cm3": {"900 K": 6400000000000000.0}, "fermi_level_below_the_valence_band_top_eV": {"300 K": [-0.08, -0.01, 0.08, 0.29], "600 K": [-0.22, -0.1, 0.04, 0.27], "900 K": [-0.39, -0.21, -0.02, 0.24]}, "conductivity_mass_in_electron_masses": {"300 K": [0.5, 0.51, 0.65, 1.0], "600 K": [0.66, 0.67, 0.75, 1.1], "900 K": [0.83, 0.84, 0.89, 1.2]}, "seebeck_mass_in_electron_masses": {"300 K": [0.74, 0.73, 0.8, 1.4], "600 K": [0.87, 0.88, 0.96, 1.3], "900 K": [1.0, 1.0, 1.1, 1.2]}, "highest_power_factor_over_relaxation_time_1e10_W_per_m_K2_s": {"300 K": 5.2, "600 K": 17, "900 K": 26}, "doping_at_that_power_factor_per_cm3": {"300 K": 4e+20, "600 K": 4e+20, "900 K": 4e+20}, "seebeck_coefficient_at_that_power_factor_microvolt_per_K": {"300 K": 63, "600 K": 112, "900 K": 148}, "with_a_coefficient_of_at_least_100_microvolt_per_K": {"highest_power_factor_over_relaxation_time_1e10_W_per_m_K2_s": {"300 K": 4.8}, "doping_at_that_power_factor_per_cm3": {"300 K": 4e+19}, "seebeck_coefficient_at_that_power_factor_microvolt_per_K": {"300 K": 149}}, "gap_of_these_bands_eV": 1.53}, "ground_state": {"method": "r²SCAN+rVV10", "program": "dft", "energy_above_hull_meV_per_atom": 19, "magnetic_order": "none"}, "notes_on_the_results": {"notes": ["The bands are r²SCAN's, corrected by a fit to HSE06's own levels at 34 k-points. Near the edges the fit misses a point that is left out of it by about 6 meV, on average.", "The bands have a gap of 1.53 eV, against a gap of 1.31 eV in r²SCAN with spin–orbit coupling. HSE06 places f bands only roughly, so these results would be unreliable if the narrow f bands of La lay near a band edge, which this calculation doesn't tell.", "Within 0.3 eV of their top, the valence bands have maxima at Γ (one valley) and at Γ (one valley, 0.12 eV lower).", "The undoped values hang on the gap, and the coefficient above all on the assumption that electrons and holes have the same relaxation time. At 900 K the two sets disagree even in its sign, so the bands alone don't settle it. At 900 K they hold only for a perfect crystal, since a real one's defects can outnumber so few carriers. At 300 and 600 K the gap is too wide for the sums to give them.", "The highest power factor is sought among the dopings of 10¹⁷ to 10²¹ per cm³ that give the coefficient the carriers' own sign, and leave the Fermi level within 0.5 eV of the gap. At 300 K its coefficient is under 100 μV/K in size, so the carriers' own conduction of heat would leave a poor thermoelectric."]}, "run_times": {"this_property": ["r²SCAN single point, 2 runs (14 atoms): 15 s (3×3×3 k-mesh) and 33 s (5×5×5 k-mesh) on 4 vCPUs (AMD EPYC).", "r²SCAN single point with band energies (14 atoms, 3×3×3 k-mesh, bands at 37 k-points): 16 s on 16 vCPUs (AMD EPYC).", "r²SCAN single point with band energies, 4 runs (14 atoms, 3×3×3 k-mesh): from 25 s (bands at 10 k-points) to 29 s (bands at 13 k-points) on 4 vCPUs (AMD EPYC), summing to 1.8 min.", "r²SCAN+SOC single point with band energies, 4 runs (14 atoms, 3×3×3 k-mesh): from 17 s (bands at 4 k-points) to 2.9 min (bands at 71 k-points) on 16 vCPUs, summing to 4.6 min.", "Gaussian-process model of a hybrid's correction to the bands, 3 runs: 2 to 3 s each on 4 vCPUs (Intel Xeon), summing to 7 s.", "HSE06+SOC single point with band energies, 3 runs (14 atoms, 2×2×2 k-mesh, light settings): from 2.8 min (bands at 9 k-points) to 3.9 min (bands at 12 k-points) on 32 vCPUs (Intel Xeon), summing to 9.8 min.", "BoltzTraP2, band interpolation and Boltzmann transport (14 atoms, 26 bands, 99 irreducible k-points): 9 s on 4 vCPUs (Intel Xeon).", "BoltzTraP2, band interpolation and search for valleys (14 atoms, 26 bands, 99 irreducible k-points): 3 s on 4 vCPUs (Intel Xeon).", "Together these used 6.7 vCPU-hours."]}}